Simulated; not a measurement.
{"formula": "SrLaIn", "space_group": "Pnma", "property": "optical response and colour of a metal", "method": {"name": "r²SCAN", "program": "dft", "known_error": "In our tests on 21 metals, its reflectance near 633 nm missed the measured one by 4 percentage points in the median, but by 19 to 28 in copper, TiN and AuAl₂, and in an earlier test by 38 in VN."}, "notes": ["The spectrum is that of independent particles, without local fields or spin–orbit coupling. The free electrons' damping isn't calculated, but taken as 0.1 eV. The transitions between bands are smeared by 0.1 eV, and their lifetimes, which would smooth peaks and dips, are left out.", "A reflectance is a flat surface's at normal incidence, and the colour is that of its mirror reflection in daylight. They and ε are means over polarisations. The film is free-standing and has that mean ε, and the sunlight is AM1.5G. The sphere is far smaller than the wavelength, and a value for a range is a mean over photon energy.", "r²SCAN misplaces the f levels of La, so the transitions from or to them are unreliable."], "caution": "Some of these results are doubtful; see the notes after them.", "values": {"unscreened_plasma_energy_of_free_electrons_eV": null, "polarisation_of_plasmon_and_onset": "none, as they are those of the mean ε", "lowest_plasmon_eV": null, "interband_onset_eV": null, "reflectance_percent": {"450 nm": 50, "550 nm": 55, "633 nm": 57, "650 nm": 57}, "permittivity_at_633_nm": {"ε1": -4.1, "ε2": 20}, "interband_ε2": {"0.5 eV": 27, "0.75 eV": 27, "1 eV": 27, "1.25 eV": 34, "1.5 eV": 29, "2 eV": 19, "3 eV": 9.2, "5 eV": 5.6}, "plasmonic_quality_−ε1/ε2_at_633_nm": 0.21, "colour_CIELAB": {"L*": 79, "a*": -1, "b*": 5, "C*": 5}, "sunlight_absorbed_by_an_opaque_piece_percent": 45, "daylight_through_a_10_nm_film_percent": 28, "width_of_hyperbolic_range_eV": 0.0, "absorption_of_a_small_sphere_in_water_um2_per_um3": {"400 to 700 nm": 21, "700 to 1350 nm": 4.4}, "mean_interband_ε2_from_800_to_2500_nm": 29}, "structure": {"cell": {"a": 7.474, "b": 5.685, "c": 9.879}, "sites": [["Sr", "4c", 0.0048, 0.25, 0.2276], ["La", "4c", 0.2216, 0.25, 0.5831], ["In", "4c", 0.2553, 0.25, 0.9148]], "relaxed_in": "r²SCAN", "starting_structure": "a calculated one from the Open Quantum Materials Database"}, "ground_state": {"method": "r²SCAN", "program": "dft", "energy_above_hull_meV_per_atom": 0, "magnetic_order": "none"}, "notes_on_the_results": {"notes": ["In this method it is a semimetal, whose few free carriers depend on how the Fermi level is smeared. Their plasma energy comes out about 0.8 eV (1.0 along a, 0.7 along b and 0.7 along c), which is too rough to count as a value, and the plasmon gets none either.", "Up to 8 eV, the mean ε₂ of the transitions between bands has local peaks of 35 at 1.3 eV and 6.0 at 4.8 eV. It is already over 1 at 0.3 eV, the lowest energy that is looked at, so no onset is given.", "At 633 nm, by axis, ε is 0.39 + 17i along a, −5.9 + 21i along b and −6.7 + 21i along c. Depending on the polarisation, it reflects 51% along a, 60% along b and 61% along c, a contrast of 11 points by the unrounded values.", "Between 0.5 and 5 eV, a small sphere of it in water absorbs with its most prominent peak at 4.04 eV, where its cross-section for each volume is 83 μm² per μm³ and ε is −1.7 + 3.9i for the polarisation that absorbs most. The sphere's plasmon needs ε₁ near −3.5 and a small ε₂.", "From 4.26 eV to 4.78 eV, ε₁ is negative for one polarisation and positive for another, and that is the widest of several such stretches. But to count as hyperbolic it has to be larger in size than ε₂ in both, and no such range is 0.05 eV wide. Within that stretch it comes nearest at 4.36 eV, where ε is −0.94 + 5.3i along a, 0.74 + 4.1i along b and 0.09 + 4.1i along c.", "The remaining notes are on the crystal's structure and ground state.", "The ground state's bands, in r²SCAN, touch or overlap only slightly, and that functional can close a real gap."]}, "run_times": {"this_property": ["r²SCAN single point with independent-particle optics (12 atoms, 144 k-points, 72-point k-mesh for the optics, 248 bands, k·p interpolation between the k-points): 3.1 min on 4 vCPUs (AMD EPYC)."]}}